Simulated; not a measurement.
{"formula": "Sc3Ni2Si3", "space_group": "Cmcm", "property": "surface energy and work function", "of": {"face": "(0 1 0)", "termination": "2 Sc, with 2 Si at 0.32 Å beneath it as cut"}, "method": {"name": "r²SCAN on a slab", "program": "dft", "known_error": "In our r²SCAN tests, work functions were 0.2 eV too low on average and up to 0.7 (37 faces of 16 crystals), and five elements' mean surface energies within 21% of measurement; compounds' are untested."}, "notes": ["The slab has no spin, so any moment that Ni would take up at the face is left out.", "The surface stress is rough: in our test on one face of a metal, it went from 0.8 to 1.9 N/m with the mesh and the thickness.", "The cut breaks 19.3 Sc–Sc (3.32 to 3.44 Å), 19.3 Sc–Si (2.88 to 2.93 Å), 7.7 Sc–Ni (2.81 Å) and 3.9 Si–Si (2.48 Å) bonds per nm², for the two new faces together.", "The slab is bare and stoichiometric. A learned potential (PET-OMat) chose its cut and starting positions, from which r²SCAN relaxed it. A reconstruction may have been missed, and no other thickness was tried."], "structure": {"cell": {"a": 3.967, "b": 9.63, "c": 13.076}, "sites": [["Sc", "4c", 0, 0.1379, 0.25], ["Sc", "8f", 0, 0.4159, 0.111], ["Ni", "8f", 0, 0.2926, 0.5963], ["Si", "4c", 0, 0.8387, 0.25], ["Si", "8f", 0, 0.1175, 0.0389]], "relaxed_in": "r²SCAN", "starting_structure": "a measured one from the Crystallography Open Database", "slab": {"atoms": 48, "thickness_A": 14.4, "surface_cell": {"a": 3.97, "b": 13.08, "gamma": 90.0}}}, "values": {"surface_energy_J_per_m2": 1.31, "work_function_eV": 3.29, "tensile_surface_stress_averaged_over_directions_N_per_m": 0.9, "outer_atoms_move_out_from_slab_middle_A": {"Sc": -0.11}}, "ground_state": {"method": "r²SCAN", "program": "dft", "energy_above_hull_meV_per_atom": 0, "magnetic_order": "none"}, "run_times": {"this_property": ["The learned potential PET-OMat, first guess at the structure, which DFT may not use (16 atoms): 11 s on 4 vCPUs (AMD EPYC).", "The learned potential PET-OMat, screening and relaxations of candidate slabs, 3 runs (at most 112 atoms): from 26 s (1 face) to 2.8 min (14 faces) on 16 vCPUs (Intel Xeon), summing to 3.7 min.", "r²SCAN relaxation in a fixed cell, 3 runs (cell with vacuum, 5 steps): from 45 s (16 atoms, 100 k-points) to 4.1 min (96 atoms, 12 k-points) on 16 vCPUs, summing to 5.7 min.", "r²SCAN single point, 6 runs: from 19 s (16 atoms, 980 k-points) to 2.4 min (96 atoms, 30 k-points, cell with vacuum) on 16 vCPUs (AMD EPYC), summing to 6.0 min.", "Together these used 4.1 vCPU-hours.", "These runs were for 3 cuts of its faces together."]}}